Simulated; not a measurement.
{"formula": "Mg3Ag", "space_group": "Pmmn", "property": "electric field gradients and quadrupole couplings", "method": {"name": "r²SCAN", "program": "dft", "known_error": "In our tests on 74 crystals, 83 quadrupole couplings of various elements lay typically 10% from the measured ones, and within 25% four times in five, though small ones can be far off."}, "caution": "Some of these results are doubtful; see the notes after them.", "values": {"sites": null}, "structure": {"origin_choice": 2, "cell": {"a": 4.854, "b": 6.095, "c": 5.353}, "sites": [["Mg", "2a", 0.25, 0.25, 0.1428], ["Mg", "4e", 0.25, 0.5004, 0.6676], ["Ag", "2b", 0.25, 0.75, 0.1783]], "relaxed_in": "r²SCAN", "starting_structure": "a calculated one from the Open Quantum Materials Database"}, "ground_state": {"method": "r²SCAN", "program": "dft", "energy_above_hull_meV_per_atom": 24, "magnetic_order": "none"}, "notes_on_the_results": {"notes": ["The gradients are for atoms at rest. Vzz is the tensor's principal value of largest size, in 10²¹ V/m², and η its asymmetry. C_Q is the size of eQVzz/h, for ²⁵Mg, which has spin 5/2 and Q = +199 mb (Stone, IAEA, INDC(NDS)-0833, 2021). A site's number counts its element's sites in the structure's order. None is given as a value, since a gradient at Mg didn't settle.", "The gradient at Mg1 didn't settle, since its Vzz of about −0.17 changes by 0.05 on a coarser mesh of k-points.", "At Mg2, Vzz = +0.24 along its bonds to Ag and Mg and η = 0.21, so ²⁵Mg has C_Q = 1.14 MHz and its highest NQR line at 0.339 MHz.", "Vzz at other sites: Ag −0.56. Vzz at Ag is unsure, since it changes much with the k-points.", "At another element's site that isn't called unsure, a coarser mesh of k-points may change the gradient by up to a quarter, or by 0.04 × 10²¹ V/m² where it is small.", "The remaining notes are on the crystal's structure and ground state.", "Another structure of this formula, one built by analogy with a form of Mg₃Au, in space group P-3c1, lies 18 meV per atom below the crystal."]}, "run_times": {"this_property": ["r²SCAN single point with electric field gradients, 2 runs (8 atoms): 5 s (1,188 k-points) and 22 s (2,376 k-points) on 16 vCPUs."]}}